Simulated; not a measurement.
{"formula": "LaCuAl", "space_group": "P2_1/c", "property": "orbital make-up of the electronic states", "method": {"name": "r²SCAN, with Löwdin's projections of the states", "program": "our DFT code", "known_error": "In our tests on 61 crystals, our DFT code and VASP agreed within 0.05 eV on a centre and 1 point on a share nine times in ten, but another choice of orbitals often changes a share by 10 to 60% of itself, and typically moves a centre by 0.1 eV, or by 0.3 for an early metal's d and 0.7 for a metal's p."}, "notes": ["Our DFT code projects the states on free atoms' orbitals, made orthogonal by Löwdin's method, and our own script averages over energy, so counts and shares are approximate.", "A shell's centre is the mean energy of the middle 80% of its filled states, over all its element's atoms, and its marks are the means around their 10% and 90% points. Its count includes its share of the bonds, so a formally empty shell has one too.", "Energies are from the Fermi level, and states are counted down to −12 eV, or −17 for La 5d and Al 3p. A shell may have gaps between its marks, so its centre is a mean and needn't be a level. Weight in a distant band can pull a mark far out, and the centre too.", "Densities of states are of both spins, and are converged to about 5%, except beside narrow peaks and in dips. Those at the Fermi level are averaged over about 0.1 eV, so beside a steep edge they take in its tail.", "The rest of the states lies in shells that aren't named, such as most elements' outer s, or in no orbital, as between the atoms. Most metals' empty p shells aren't projected on, so their neighbours' counts and shares take in part of that weight.", "The d shell of La is wide enough to take in part of the neighbours' states, so its weight in the filled states and at the Fermi level can be too high.", "The f shell of La is empty in the free atom, so its count is mixed in from other states, and its weight in the filled states and at the Fermi level depends much on the projection."], "values": {"filled_shells": {"La 5d": {"electrons_per_atom": 2.3, "centre_eV": -1.98, "lower_mark_eV": -5.3, "upper_mark_eV": -0.2}, "La 4f": {"electrons_per_atom": 0.2, "centre_eV": -1.58, "lower_mark_eV": -4.0, "upper_mark_eV": -0.2}, "Cu 3d": {"electrons_per_atom": 9.7, "centre_eV": -3.48, "lower_mark_eV": -4.0, "upper_mark_eV": -3.0}, "Al 3p": {"electrons_per_atom": 2.3, "centre_eV": -2.08, "lower_mark_eV": -4.7, "upper_mark_eV": -0.4}}, "states_at_the_fermi_level_per_eV_per_atom": 0.74, "mean_states_per_eV_per_atom_in_ranges_from_the_fermi_level": {"−1.5 to 0 eV": 0.65, "−0.3 to 0 eV": 0.76, "0 to 0.3 eV": 0.72, "0 to 1.5 eV": 0.63}, "shares_at_the_fermi_level_percent": {"La 5d": 53, "Al 3p": 25, "Cu 3d": 6, "La 4f": 4, "the rest": 12}, "states_at_the_fermi_level_per_eV_per_atom_of_its_element": {"La 5d": 1.16, "La 4f": 0.095, "Cu 3d": 0.13, "Al 3p": 0.55}}, "structure": {"cell": {"a": 6.081, "b": 6.505, "c": 7.88, "beta": 122.04}, "sites": [["La", "4e", 0.2282, 0.1433, 0.4135], ["Cu", "4e", 0.3624, 0.5864, 0.3104], ["Al", "4e", 0.2413, 0.633, 0.5659]], "relaxed_in": "r²SCAN", "starting_structure": "a calculated one from the Alexandria database"}, "ground_state": {"method": "r²SCAN", "program": "our DFT code", "energy_above_hull_meV_per_atom": 17, "magnetic_order": "none"}, "notes_on_the_results": {"notes": ["Within 1.5 eV of the Fermi level the density of states, per eV and atom and averaged over about 0.1 eV, is highest (0.91) at the upper end of that range. Within 1.5 eV of the Fermi level it is lowest (0.42) at +1.10 eV.", "The remaining notes are on the crystal's structure and ground state.", "Another structure of this formula, one built by analogy with a form of PrCuAl, in space group P-62m, lies 16 meV per atom below the crystal."]}, "run_times": {"this_property": ["Our DFT code, r²SCAN single point with density of states (12 atoms, 6×6×6 k-mesh, 1,100-point k-mesh for the density of states): 77 s on 16 vCPUs (Intel Xeon)."]}}